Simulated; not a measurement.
{"formula": "CaPbO3", "space_group": "Pnma", "property": "band gap", "method": {"name": "HSE06, without phonons or spin–orbit coupling, but for the values that name the coupling", "program": "dft", "known_error": "In our tests on 150 semiconductors to which it gave 1 to 4 eV, HSE06 missed the measured gap by 0.3 eV on average, and was up to about 1 eV too narrow in ionic ones."}, "notes": ["The change that spin–orbit coupling makes to the gap is from HSE06 made self-consistent with it.", "The remaining notes are on the crystal's structure and ground state.", "A real form can lie above another if it is made at high pressure or temperature. DFT can also misrank two forms, as r²SCAN puts rutile above anatase, and hcp Co above bcc."], "values": {"band_gap_eV": 1.71, "gap_type": "direct", "valence_top_at": "Γ", "conduction_bottom_at": "Γ", "least_direct_gap_eV": 1.71, "band_gap_with_spin_orbit_eV": 1.7, "least_direct_gap_with_spin_orbit_eV": 1.7}, "structure": {"cell": {"a": 5.91, "b": 8.172, "c": 5.664}, "sites": [["Ca", "4c", 0.0607, 0.25, 0.4819], ["Pb", "4a", 0, 0, 0], ["O", "4c", 0.4406, 0.25, 0.6267], ["O", "8d", 0.1953, 0.5666, 0.6904]], "relaxed_in": "r²SCAN", "starting_structure": "a calculated one from the Materials Project"}, "ground_state": {"method": "r²SCAN", "program": "dft", "energy_above_hull_meV_per_atom": 17, "band_gap_eV": 1.22, "band_gap_with_spin_orbit_eV": 1.21, "magnetic_order": "none"}, "notes_on_the_results": {"notes": ["The remaining notes are on the crystal's structure and ground state.", "The crystal lies 17 meV per atom above another structure of this formula, one from OQMD in space group R-3."]}, "run_times": {"this_property": ["HSE06 single point with band energies (20 atoms, 64 k-points, bands at 1 k-point): 30 s on 16 vCPUs (AMD EPYC).", "HSE06 single point (20 atoms, 18 k-points): 10 s on 16 vCPUs (AMD EPYC).", "HSE06+SOC single point (20 atoms, 18 k-points): 71 s on 16 vCPUs (AMD EPYC).", "Together these used 30 vCPU-minutes."]}}